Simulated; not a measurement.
{"material": "TaRu on c-BN(110)", "family": "contacts to nitride semiconductors", "design": {"semiconductor": "c-BN", "face": "(110)", "contact": "TaRu"}, "name": "TaRu on c-BN(110)", "semiconductor": "c-BN", "semiconductor_face": "(110)", "contact": "TaRu", "contact_structure": "relaxed from COD 1523017", "contact_space_group": "P4/mmm", "spin": "none, so any magnetic order is left out", "terminating_element": null, "segregated_element": null, "method": "Periodic cells of alternating semiconductor and contact, each with two interfaces and its own orientation of the contact, which takes the strain. The learned potential PET-MAD chose each cell's endings and arrangement. Our DFT code then relaxed all but the semiconductor's middle in r²SCAN (PAW, 480 eV). A barrier joins r²SCAN's Fermi level to the bulk's HSE06 band edges through the electrostatic potential in that middle, with spin–orbit coupling in the valence edge. It and the interface energy are means of the cell's two interfaces. The interface energy is against the bulk semiconductor and the strained contact, whose strain energy is the learned potential's, at the chemical potentials given, which are in the middle of any range that is left free, and against the pure element for any added atoms. That with no reservoir has each cell at the potentials that favour it least, of those that the two crystals allow. A relaxation has settled once its forces are under 0.12 eV/Å and the next step promises under 0.03 eV, or once they are under 0.35 eV/Å and two steps have gained under 0.03 eV.", "check_against_measurements": {"summary": "This method failed its comparison with measurements on such contacts. Against published electron barriers of 13 contacts on GaN and AlN, it was 1.16 eV off (root mean square), though studies of n-type and p-type layers differ by more than that among themselves. Within one study, the difference between two contacts was 1.00 eV off, which is worse than the 0.42 eV of predicting none. AlGaN₂, BN, most compounds and interface energies are unchecked. That comparison came before the search was made to favour stoichiometric faces, and a rerun of most of its cases was still worse than predicting none. The calculated gaps of GaN and AlN are 3.15 and 5.61 eV, against a measured 3.43 (Liu et al., MRS Proceedings) and 6.02 (Physical Review B 82, 075208, 2010). So these values are this method's, and aren't known to be a real contact's.", "properties": {}}, "notes": ["every interface is clean and at 0 K; the search lets the outer 3 to 4 Å of each crystal mix, which for a reactive metal can take up most or all of the contact, as that may be only 11 Å thick", "the search is short and can miss the lowest arrangement, and the barriers have no image lowering or band bending", "the k-mesh is shifted to leave out the zone's centre, so states at a band's very edge aren't sampled; a negative barrier means that the Fermi level lies in the band, and its size is rough", "VASP supplied the band edges' small steps from the k-mesh to the true extrema, and the spin–orbit shift", "in choosing the cells, any more or less N than a stoichiometric face has was priced at whichever end of the semiconductor's range of chemical potentials favours it least"], "caution": "Some of these results are doubtful; see the notes after them.", "electron_barrier_eV": 3.13, "hole_barrier_eV": 2.65, "hse06_band_gap_eV": 5.78, "interface_energy_J_per_m2": 2.83, "interface_energy_with_no_reservoir_J_per_m2": 3.03, "values_are": "means over the cells", "cells_without_a_result": 0, "barrier_standard_error_eV": 0.18, "barrier_standard_error_is": "from these cells' scatter", "chemical_potentials_against_the_elements_eV": {"B": -1.32, "N": -1.32, "Ta": -0.35, "Ru": -0.35}, "cells": [{"contact_face": "(001)", "contact_strains_percent": [2.7, -3.2], "area_angstrom2": 55.4, "formula": "B96N96Ru24Ta30", "electron_barrier_eV": 3.31, "hole_barrier_eV": 2.47, "interface_energy_J_per_m2": 2.62, "k_mesh": [6, 2, 1], "largest_force_eV_per_angstrom": 0.198, "relaxation_settled": false, "thickest_mixed_layer_angstrom": 0.0, "contact_atoms": 54, "contact_atoms_over_3.6_angstrom_from_the_semiconductors": 38, "structure_from_the_learned_potential": {"lattice_angstrom": [[2.555, 3.613, 0.0], [-10.22, 7.227, 0.0], [2.58, 0.053, 36.592]], "species": ["Ru", "Ru", "Ru", "Ru", "Ru", "Ru", "Ta", "Ta", "Ta", "Ta", "Ta", "Ta", "N", "N", "B", "N", "B", "B", "B", "N", "N", "N", "B", "B", "B", "N", "N", "B", "N", "B", "B", "B", "N", "B", "N", "N", "N", "N", "B", "B", "N", "N", "N", "B", "B", "N", "B", "B", "B", "B", "N", "N", "B", "B", "B", "B", "N", "N", "N", "N", "B", "N", "B", "N", "N", "B", "B", "N", "B", "B", "N", "N", "N", "N", "N", "N", "N", "N", "B", "B", "B", "B", "B", "B", "N", "N", "N", "N", "N", "N", "B", "B", "B", "B", "B", "B", "N", "N", "N", "N", "N", "N", "B", "B", "B", "B", "B", "B", "N", "N", "N", "N", "N", "N", "B", "B", "B", "B", "B", "B", "N", "N", "N", "N", "N", "N", "B", "B", "B", "B", "B", "B", "N", "N", "N", "N", "N", "N", "B", "B", "B", "B", "B", "B", "N", "N", "N", "B", "N", "N", "B", "B", "B", "B", "B", "N", "N", "N", "N", "N", "B", "N", "B", "N", "B", "B", "B", "B", "B", "B", "N", "B", "B", "N", "N", "N", "B", "B", "N", "N", "N", "N", "B", "B", "N", "B", "B", "B", "N", "N", "B", "N", "B", "B", "N", "N", "N", "B", "B", "B", "B", "N", "N", "N", "Ta", "Ta", "Ta", "Ta", "Ta", "Ta", "Ru", "Ru", "Ru", "Ru", "Ru", "Ru", "Ta", "Ta", "Ta", "Ta", "Ta", "Ta", "Ru", "Ru", "Ru", "Ru", "Ru", "Ru", "Ta", "Ta", "Ta", "Ta", "Ta", "Ta", "Ru", "Ru", "Ru", "Ru", "Ru", "Ru", "Ta", "Ta", "Ta", "Ta", "Ta", "Ta"], "cartesian_positions_angstrom": [[-3.702, 7.061, -13.468], [-3.214, 4.003, -13.38], [-6.665, 6.494, -13.256], [-0.235, 4.661, -13.183], [0.197, 1.628, -12.88], [-7.034, 9.516, -12.858], [-4.986, 5.242, -11.576], [-2.223, 5.864, -11.54], [-1.588, 2.936, -11.404], [-8.094, 7.629, -11.338], [-5.182, 8.146, -11.366], [1.393, 3.428, -11.288], [-7.72, 6.261, -9.651], [-5.11, 6.375, -9.644], [-6.381, 5.456, -9.589], [-0.023, 2.713, -9.561], [-3.777, 5.529, -9.569], [-6.474, 9.029, -9.542], [1.252, 1.842, -9.498], [-7.72, 9.93, -9.515], [-2.537, 2.653, -9.504], [-2.488, 6.322, -9.507], [-1.274, 1.782, -9.482], [-1.25, 5.454, -9.44], [-5.105, 7.248, -8.317], [-3.807, 4.54, -8.332], [-6.369, 4.524, -8.322], [-7.679, 7.199, -8.286], [-8.96, 8.086, -8.293], [-2.547, 3.618, -8.29], [-5.076, 3.652, -8.294], [-0.009, 3.602, -8.274], [-6.415, 8.092, -8.29], [-0.009, -0.027, -8.264], [1.286, 4.48, -8.261], [-1.272, 4.494, -8.262], [-5.1, 6.332, -7.04], [-7.678, 6.294, -7.031], [-3.812, 5.438, -7.02], [-6.375, 5.42, -7.021], [-0.002, 2.696, -7.008], [-2.554, 2.714, -7.008], [-2.542, 6.346, -7.014], [-6.398, 9.009, -7.004], [1.271, 1.795, -6.994], [-7.667, 9.914, -7.004], [-1.279, 1.807, -6.986], [-1.278, 5.436, -6.986], [-5.099, 7.223, -5.748], [-7.66, 7.217, -5.743], [-3.83, 4.522, -5.744], [-6.383, 4.507, -5.752], [-2.552, 3.62, -5.736], [-5.101, 3.619, -5.741], [-0.002, 3.606, -5.733], [0.003, -0.01, -5.735], [-8.94, 8.11, -5.742], [-1.272, 4.52, -5.733], [-6.378, 8.111, -5.746], [-1.279, 0.892, -5.73], [-6.381, 5.418, -4.476], [-2.55, 6.329, -4.471], [-6.38, 9.025, -4.465], [-7.661, 6.313, -4.48], [-5.106, 6.322, -4.482], [-3.825, 5.429, -4.47], [1.275, 1.8, -4.468], [-2.559, 2.705, -4.469], [-1.281, 5.422, -4.459], [-1.28, 1.804, -4.459], [-0.004, 2.702, -4.469], [-7.663, 9.924, -4.474], [-6.387, 8.13, -3.194], [-3.832, 4.517, -3.194], [-6.387, 4.517, -3.194], [-1.278, 4.517, -3.194], [-8.942, 8.13, -3.194], [-1.278, 0.903, -3.194], [-7.665, 7.227, -3.194], [-5.11, 3.613, -3.194], [-5.11, 7.227, -3.194], [-2.555, 3.613, -3.194], [-10.22, 7.227, -3.194], [0.0, 3.613, -3.194], [-7.665, 6.323, -1.916], [-2.555, 6.323, -1.916], [-5.11, 6.323, -1.916], [-2.555, 2.71, -1.916], [-7.665, 9.936, -1.916], [0.0, 2.71, -1.916], [-6.387, 9.033, -1.916], [-3.832, 5.42, -1.916], [-6.387, 5.42, -1.916], [-1.278, 5.42, -1.916], [1.278, 1.807, -1.916], [-1.278, 1.807, -1.916], [-6.387, 8.13, -0.639], [-3.832, 4.517, -0.639], [-6.387, 4.517, -0.639], [-1.278, 4.517, -0.639], [-8.942, 8.13, -0.639], [-1.278, 0.903, -0.639], [-7.665, 7.227, -0.639], [-5.11, 3.613, -0.639], [-5.11, 7.227, -0.639], [-2.555, 3.613, -0.639], [0.0, 0.0, -0.639], [0.0, 3.613, -0.639], [-7.665, 6.323, 0.639], [-2.555, 6.323, 0.639], [-5.11, 6.323, 0.639], [-2.555, 2.71, 0.639], [-7.665, 9.936, 0.639], [0.0, 2.71, 0.639], [-6.387, 9.033, 0.639], [-3.832, 5.42, 0.639], [-6.387, 5.42, 0.639], [-1.278, 5.42, 0.639], [-8.942, 9.033, 0.639], [-1.278, 1.807, 0.639], [-6.387, 8.13, 1.916], [-3.832, 4.517, 1.916], [-6.387, 4.517, 1.916], [-1.278, 4.517, 1.916], [-8.942, 8.13, 1.916], [-1.278, 0.903, 1.916], [-7.665, 7.227, 1.916], [-5.11, 3.613, 1.916], [-5.11, 7.227, 1.916], [-2.555, 3.613, 1.916], [-10.22, 7.227, 1.916], [0.0, 3.613, 1.916], [-7.665, 6.323, 3.194], [-2.555, 6.323, 3.194], [-5.11, 6.323, 3.194], [-2.555, 2.71, 3.194], [-7.665, 9.936, 3.194], [0.0, 2.71, 3.194], [-6.387, 9.033, 3.194], [-3.832, 5.42, 3.194], [-6.387, 5.42, 3.194], [-1.278, 5.42, 3.194], [1.278, 1.807, 3.194], [-1.278, 1.807, 3.194], [-1.278, 4.503, 4.47], [-6.397, 4.508, 4.472], [-6.383, 8.134, 4.474], [-5.115, 3.613, 4.462], [-3.836, 4.507, 4.466], [-1.278, 0.895, 4.48], [-2.558, 3.61, 4.46], [-5.116, 7.226, 4.456], [0.003, 3.605, 4.463], [-7.659, 7.233, 4.471], [0.004, -0.001, 4.472], [-8.94, 8.127, 4.478], [-5.109, 6.323, 5.73], [-2.554, 6.316, 5.734], [0.004, 2.701, 5.743], [-2.555, 2.701, 5.735], [-1.274, 5.413, 5.729], [-7.656, 9.936, 5.747], [-6.39, 5.424, 5.738], [-7.662, 6.334, 5.753], [-3.832, 5.415, 5.73], [-6.379, 9.044, 5.741], [-1.275, 1.806, 5.742], [1.287, 1.809, 5.749], [-5.11, 7.231, 6.992], [-5.112, 3.614, 6.994], [-1.283, 4.504, 6.996], [-2.558, 3.608, 6.99], [-0.008, 3.604, 6.998], [-6.39, 4.519, 7.016], [-6.374, 8.151, 7.011], [-3.833, 4.505, 7.006], [0.01, 0.0, 7.02], [-7.648, 7.248, 7.028], [1.272, 4.504, 7.035], [-8.936, 8.141, 7.044], [-2.549, 6.289, 8.266], [-5.106, 6.298, 8.273], [-1.281, 5.404, 8.258], [-3.841, 5.407, 8.28], [-0.018, 2.689, 8.288], [-6.382, 5.42, 8.304], [-6.357, 9.069, 8.298], [-1.284, 1.787, 8.297], [-2.562, 2.681, 8.294], [-7.643, 9.95, 8.317], [1.288, 1.833, 8.321], [-7.645, 6.344, 8.334], [-5.085, 7.239, 9.466], [-2.539, 7.204, 9.496], [-6.321, 8.116, 9.493], [-3.812, 8.063, 9.525], [-1.308, 4.513, 9.509], [-2.561, 3.66, 9.504], [-0.06, 3.618, 9.548], [-7.613, 7.342, 9.566], [0.02, 0.043, 9.585], [-3.838, 4.524, 9.569], [-8.937, 8.188, 9.64], [1.242, 4.47, 9.661], [-2.374, 5.27, 11.29], [1.236, 2.772, 11.374], [-1.643, 2.232, 11.354], [-5.354, 4.827, 11.388], [-6.047, 7.74, 11.526], [-8.821, 7.139, 11.598], [-0.591, 4.127, 12.88], [-3.574, 3.467, 12.872], [-4.02, 6.526, 13.158], [-0.258, 1.128, 13.34], [-7.037, 5.879, 13.347], [-7.532, 8.943, 13.504], [-5.027, 4.493, 14.773], [-2.13, 5.164, 14.807], [-8.83, 7.157, 14.918], [-5.691, 7.648, 14.837], [-2.082, 2.422, 14.901], [0.769, 3.104, 14.934], [-3.967, 6.445, 16.3], [-3.606, 3.478, 16.834], [-7.471, 8.915, 16.547], [-6.982, 5.858, 16.419], [-0.702, 4.138, 16.938], [-0.277, 1.126, 16.595], [-5.345, 4.708, 18.277], [-2.556, 5.444, 18.403], [-8.701, 7.078, 18.191], [-5.556, 7.567, 18.157], [-1.94, 2.299, 18.426], [1.067, 2.883, 18.319], [-4.138, 6.567, 20.24], [-3.674, 3.52, 20.105], [-7.398, 8.866, 19.696], [-7.058, 5.918, 19.776], [-0.631, 4.075, 20.082], [-0.158, 1.035, 20.03], [-5.61, 4.906, 21.757], [-2.424, 5.334, 21.707], [-8.585, 7.01, 21.742], [-5.964, 7.874, 21.769], [-1.824, 2.198, 21.72], [1.354, 2.68, 21.73]]}, "structure_relaxed_in_r2scan": {"lattice_angstrom": [[2.555, 3.613, 0.0], [-10.22, 7.227, 0.0], [2.583, 0.002, 36.466]], "species": ["Ru", "Ru", "Ru", "Ru", "Ru", "Ru", "Ta", "Ta", "Ta", "Ta", "Ta", "Ta", "N", "N", "B", "N", "B", "B", "B", "N", "N", "N", "B", "B", "B", "N", "N", "B", "N", "B", "B", "B", "N", "B", "N", "N", "N", "N", "B", "B", "N", "N", "N", "B", "B", "N", "B", "B", "B", "B", "N", "N", "B", "B", "B", "B", "N", "N", "N", "N", "B", "N", "B", "N", "N", "B", "B", "N", "B", "B", "N", "N", "N", "N", "N", "N", "N", "N", "B", "B", "B", "B", "B", "B", "N", "N", "N", "N", "N", "N", "B", "B", "B", "B", "B", "B", "N", "N", "N", "N", "N", "N", "B", "B", "B", "B", "B", "B", "N", "N", "N", "N", "N", "N", "B", "B", "B", "B", "B", "B", "N", "N", "N", "N", "N", "N", "B", "B", "B", "B", "B", "B", "N", "N", "N", "N", "N", "N", "B", "B", "B", "B", "B", "B", "N", "N", "N", "B", "N", "N", "B", "B", "B", "B", "B", "N", "N", "N", "N", "N", "B", "N", "B", "N", "B", "B", "B", "B", "B", "B", "N", "B", "B", "N", "N", "N", "B", "B", "N", "N", "N", "N", "B", "B", "N", "B", "B", "B", "N", "N", "B", "N", "B", "B", "N", "N", "N", "B", "B", "B", "B", "N", "N", "N", "Ta", "Ta", "Ta", "Ta", "Ta", "Ta", "Ru", "Ru", "Ru", "Ru", "Ru", "Ru", "Ta", "Ta", "Ta", "Ta", "Ta", "Ta", "Ru", "Ru", "Ru", "Ru", "Ru", "Ru", "Ta", "Ta", "Ta", "Ta", "Ta", "Ta", "Ru", "Ru", "Ru", "Ru", "Ru", "Ru", "Ta", "Ta", "Ta", "Ta", "Ta", "Ta"], "cartesian_positions_angstrom": [[-3.642, 7.017, -13.352], [-3.206, 4.008, -13.27], [-6.639, 6.455, -13.206], [-0.224, 4.661, -12.938], [0.157, 1.613, -12.883], [-7.082, 9.459, -13.051], [-4.968, 5.225, -11.561], [-2.159, 5.84, -11.571], [-1.546, 2.939, -11.364], [-8.196, 7.602, -11.416], [-5.25, 8.176, -11.395], [1.422, 3.391, -11.288], [-7.746, 6.237, -9.691], [-5.118, 6.372, -9.681], [-6.406, 5.489, -9.595], [0.002, 2.711, -9.556], [-3.749, 5.542, -9.588], [-6.507, 9.038, -9.545], [1.304, 1.838, -9.538], [-7.687, 9.987, -9.483], [-2.533, 2.632, -9.501], [-2.491, 6.364, -9.541], [-1.261, 1.759, -9.482], [-1.256, 5.437, -9.459], [-5.117, 7.252, -8.345], [-3.814, 4.555, -8.346], [-6.391, 4.541, -8.344], [-7.698, 7.216, -8.294], [-8.942, 8.118, -8.29], [-2.555, 3.616, -8.312], [-5.081, 3.672, -8.339], [-0.005, 3.606, -8.292], [-6.426, 8.099, -8.31], [-0.002, 0.009, -8.261], [1.281, 4.491, -8.249], [-1.281, 4.492, -8.279], [-5.108, 6.338, -7.058], [-7.68, 6.304, -7.041], [-3.816, 5.446, -7.051], [-6.386, 5.428, -7.047], [-0.003, 2.702, -7.006], [-2.56, 2.714, -7.011], [-2.545, 6.354, -7.036], [-6.406, 9.017, -7.014], [1.277, 1.808, -7.007], [-7.664, 9.929, -6.992], [-1.283, 1.808, -6.996], [-1.279, 5.429, -7.01], [-5.11, 7.23, -5.759], [-7.672, 7.222, -5.747], [-3.831, 4.534, -5.761], [-6.39, 4.525, -5.764], [-2.56, 3.62, -5.745], [-5.107, 3.626, -5.756], [-0.004, 3.613, -5.737], [-0.002, -0.004, -5.731], [-8.944, 8.127, -5.738], [-1.281, 4.521, -5.741], [-6.393, 8.121, -5.746], [-1.282, 0.902, -5.728], [-6.387, 5.42, -4.476], [-2.553, 6.329, -4.474], [-6.388, 9.028, -4.466], [-7.667, 6.32, -4.476], [-5.11, 6.326, -4.479], [-3.831, 5.426, -4.476], [1.277, 1.806, -4.463], [-2.557, 2.713, -4.468], [-1.278, 5.422, -4.467], [-1.279, 1.809, -4.462], [0.0, 2.709, -4.464], [-7.663, 9.933, -4.462], [-6.387, 8.13, -3.194], [-3.832, 4.517, -3.194], [-6.387, 4.517, -3.194], [-1.278, 4.517, -3.194], [-8.942, 8.13, -3.194], [-1.278, 0.903, -3.194], [-7.665, 7.227, -3.194], [-5.11, 3.613, -3.194], [-5.11, 7.227, -3.194], [-2.555, 3.613, -3.194], [-10.22, 7.227, -3.194], [0.0, 3.613, -3.194], [-7.665, 6.323, -1.916], [-2.555, 6.323, -1.916], [-5.11, 6.323, -1.916], [-2.555, 2.71, -1.916], [-7.665, 9.936, -1.916], [0.0, 2.71, -1.916], [-6.387, 9.033, -1.916], [-3.832, 5.42, -1.916], [-6.387, 5.42, -1.916], [-1.278, 5.42, -1.916], [1.278, 1.807, -1.916], [-1.278, 1.807, -1.916], [-6.387, 8.13, -0.639], [-3.832, 4.517, -0.639], [-6.387, 4.517, -0.639], [-1.278, 4.517, -0.639], [-8.942, 8.13, -0.639], [-1.278, 0.903, -0.639], [-7.665, 7.227, -0.639], [-5.11, 3.613, -0.639], [-5.11, 7.227, -0.639], [-2.555, 3.613, -0.639], [0.0, 0.0, -0.639], [0.0, 3.613, -0.639], [-7.665, 6.323, 0.639], [-2.555, 6.323, 0.639], [-5.11, 6.323, 0.639], [-2.555, 2.71, 0.639], [-7.665, 9.936, 0.639], [0.0, 2.71, 0.639], [-6.387, 9.033, 0.639], [-3.832, 5.42, 0.639], [-6.387, 5.42, 0.639], [-1.278, 5.42, 0.639], [-8.942, 9.033, 0.639], [-1.278, 1.807, 0.639], [-6.387, 8.13, 1.916], [-3.832, 4.517, 1.916], [-6.387, 4.517, 1.916], [-1.278, 4.517, 1.916], [-8.942, 8.13, 1.916], [-1.278, 0.903, 1.916], [-7.665, 7.227, 1.916], [-5.11, 3.613, 1.916], [-5.11, 7.227, 1.916], [-2.555, 3.613, 1.916], [-10.22, 7.227, 1.916], [0.0, 3.613, 1.916], [-7.665, 6.323, 3.194], [-2.555, 6.323, 3.194], [-5.11, 6.323, 3.194], [-2.555, 2.71, 3.194], [-7.665, 9.936, 3.194], [0.0, 2.71, 3.194], [-6.387, 9.033, 3.194], [-3.832, 5.42, 3.194], [-6.387, 5.42, 3.194], [-1.278, 5.42, 3.194], [1.278, 1.807, 3.194], [-1.278, 1.807, 3.194], [-1.275, 4.508, 4.456], [-6.388, 4.516, 4.467], [-6.384, 8.134, 4.472], [-5.11, 3.612, 4.467], [-3.832, 4.514, 4.462], [-1.278, 0.895, 4.47], [-2.556, 3.609, 4.467], [-5.11, 7.226, 4.47], [0.0, 3.604, 4.468], [-7.66, 7.229, 4.479], [0.005, -0.002, 4.478], [-8.938, 8.131, 4.475], [-5.113, 6.32, 5.742], [-2.56, 6.313, 5.731], [-0.004, 2.693, 5.743], [-2.557, 2.695, 5.738], [-1.282, 5.406, 5.73], [-7.664, 9.935, 5.759], [-6.391, 5.418, 5.751], [-7.663, 6.331, 5.762], [-3.837, 5.411, 5.741], [-6.383, 9.037, 5.758], [-1.283, 1.793, 5.745], [1.28, 1.803, 5.758], [-5.111, 7.227, 7.013], [-5.114, 3.61, 7.0], [-1.275, 4.503, 6.992], [-2.555, 3.608, 7.005], [-0.015, 3.594, 7.007], [-6.393, 4.513, 7.023], [-6.376, 8.153, 7.038], [-3.833, 4.504, 7.013], [0.003, 0.003, 7.037], [-7.648, 7.247, 7.051], [1.266, 4.495, 7.038], [-8.939, 8.139, 7.056], [-2.55, 6.294, 8.256], [-5.115, 6.291, 8.285], [-1.281, 5.42, 8.262], [-3.838, 5.411, 8.298], [-0.035, 2.682, 8.3], [-6.388, 5.413, 8.329], [-6.355, 9.084, 8.338], [-1.304, 1.79, 8.292], [-2.554, 2.689, 8.288], [-7.66, 9.958, 8.334], [1.275, 1.834, 8.336], [-7.643, 6.354, 8.351], [-5.092, 7.224, 9.472], [-2.54, 7.177, 9.497], [-6.324, 8.163, 9.539], [-3.813, 8.042, 9.531], [-1.305, 4.553, 9.481], [-2.541, 3.641, 9.535], [-0.112, 3.62, 9.537], [-7.585, 7.352, 9.585], [-0.006, 0.068, 9.579], [-3.834, 4.517, 9.562], [-8.945, 8.183, 9.668], [1.21, 4.432, 9.668], [-2.386, 5.209, 11.295], [1.169, 2.764, 11.362], [-1.75, 2.18, 11.388], [-5.338, 4.742, 11.4], [-5.972, 7.667, 11.568], [-8.818, 7.073, 11.565], [-0.646, 4.025, 12.884], [-3.605, 3.384, 12.89], [-4.022, 6.429, 13.1], [-0.262, 1.038, 13.244], [-7.045, 5.823, 13.205], [-7.527, 8.867, 13.344], [-5.055, 4.452, 14.769], [-2.138, 5.096, 14.782], [-8.822, 7.087, 14.873], [-5.7, 7.595, 14.785], [-2.082, 2.345, 14.897], [0.756, 3.041, 14.868], [-4.004, 6.414, 16.276], [-3.654, 3.46, 16.827], [-7.447, 8.833, 16.426], [-6.971, 5.789, 16.216], [-0.708, 4.085, 16.875], [-0.245, 1.04, 16.548], [-5.522, 4.776, 18.308], [-2.635, 5.444, 18.309], [-8.45, 6.844, 18.153], [-5.564, 7.516, 18.158], [-1.976, 2.267, 18.315], [1.116, 2.786, 18.151], [-4.119, 6.497, 20.25], [-3.648, 3.449, 20.035], [-7.418, 8.83, 19.642], [-7.07, 5.874, 20.196], [-0.621, 4.015, 19.924], [-0.147, 0.968, 19.593], [-5.391, 4.689, 21.713], [-2.292, 5.198, 21.592], [-8.922, 7.183, 21.691], [-6.021, 7.835, 21.698], [-1.63, 2.024, 21.575], [1.234, 2.713, 21.569]]}}, {"contact_face": "(101)", "contact_strains_percent": [2.7, -2.9], "area_angstrom2": 27.7, "formula": "B48N48Ru12Ta12", "electron_barrier_eV": 2.77, "hole_barrier_eV": 3.01, "interface_energy_J_per_m2": 3.07, "k_mesh": [6, 4, 1], "largest_force_eV_per_angstrom": 0.355, "relaxation_settled": false, "thickest_mixed_layer_angstrom": 0.0, "contact_atoms": 24, "contact_atoms_over_3.6_angstrom_from_the_semiconductors": 16, "structure_from_the_learned_potential": {"lattice_angstrom": [[2.555, 3.613, 0.0], [-5.11, 3.613, 0.0], [0.353, -1.347, 34.32]], "species": ["Ta", "Ta", "Ru", "Ru", "Ru", "Ta", "Ru", "Ta", "N", "N", "B", "N", "B", "B", "N", "B", "N", "N", "B", "B", "N", "N", "B", "N", "B", "B", "N", "B", "B", "B", "N", "N", "N", "B", "N", "B", "N", "B", "N", "N", "N", "B", "B", "B", "N", "N", "N", "B", "B", "B", "N", "N", "N", "B", "B", "B", "N", "N", "N", "B", "B", "B", "N", "N", "N", "B", "B", "B", "N", "N", "N", "B", "B", "B", "N", "B", "N", "B", "N", "B", "B", "B", "N", "N", "B", "N", "B", "B", "N", "B", "N", "N", "B", "B", "N", "N", "B", "N", "B", "N", "B", "B", "N", "N", "Ta", "Ru", "Ta", "Ru", "Ru", "Ru", "Ta", "Ta", "Ru", "Ru", "Ta", "Ta", "Ru", "Ru", "Ta", "Ta"], "cartesian_positions_angstrom": [[-3.823, 4.395, -13.775], [-1.252, 2.582, -13.766], [-1.227, 5.269, -13.755], [1.281, 3.525, -13.659], [-2.484, 3.516, -11.672], [-2.492, 6.176, -11.536], [-0.003, 1.718, -11.54], [-0.017, 4.443, -11.311], [-2.548, 2.619, -9.604], [-0.007, 2.739, -9.554], [-1.24, 1.851, -9.509], [-2.568, 6.266, -9.481], [1.241, 1.892, -9.474], [-1.295, 5.449, -9.478], [-3.847, 4.485, -8.33], [-2.564, 3.601, -8.312], [-1.293, 4.484, -8.296], [-1.263, 0.894, -8.286], [-0.008, -0.002, -8.273], [0.003, 3.643, -8.262], [-2.572, 2.699, -7.037], [-0.003, 2.714, -7.012], [-3.84, 5.418, -6.997], [-2.564, 6.315, -7.004], [-1.281, 1.813, -6.999], [-1.293, 5.412, -6.995], [-3.843, 4.511, -5.743], [-2.567, 3.61, -5.744], [-0.012, 3.616, -5.721], [-0.01, -0.004, -5.726], [-1.292, 4.511, -5.744], [-1.288, 0.903, -5.74], [0.005, 2.704, -4.467], [-1.276, 1.811, -4.459], [-2.561, 6.32, -4.464], [1.278, 1.806, -4.458], [-2.563, 2.703, -4.48], [-1.287, 5.418, -4.461], [-1.278, 4.517, -3.194], [-3.832, 4.517, -3.194], [-1.278, 0.903, -3.194], [-2.555, 3.613, -3.194], [-5.11, 3.613, -3.194], [0.0, 3.613, -3.194], [-2.555, 2.71, -1.916], [-2.555, 6.323, -1.916], [0.0, 2.71, -1.916], [-1.278, 5.42, -1.916], [1.278, 1.807, -1.916], [-1.278, 1.807, -1.916], [-1.278, 4.517, -0.639], [-3.832, 4.517, -0.639], [-1.278, 0.903, -0.639], [-2.555, 3.613, -0.639], [0.0, 0.0, -0.639], [0.0, 3.613, -0.639], [-2.555, 2.71, 0.639], [-2.555, 6.323, 0.639], [0.0, 2.71, 0.639], [-1.278, 5.42, 0.639], [-3.832, 5.42, 0.639], [-1.278, 1.807, 0.639], [-1.278, 4.517, 1.916], [-3.832, 4.517, 1.916], [-1.278, 0.903, 1.916], [-2.555, 3.613, 1.916], [-5.11, 3.613, 1.916], [0.0, 3.613, 1.916], [-2.555, 2.71, 3.194], [-2.555, 6.323, 3.194], [0.0, 2.71, 3.194], [-1.278, 5.42, 3.194], [1.278, 1.807, 3.194], [-1.278, 1.807, 3.194], [-1.278, 4.515, 4.472], [0.002, 3.615, 4.466], [-1.277, 0.904, 4.469], [-2.556, 3.611, 4.466], [-3.837, 4.513, 4.477], [-0.002, -0.004, 4.464], [-1.275, 5.413, 5.739], [-1.272, 1.802, 5.737], [-2.556, 2.702, 5.747], [-2.554, 6.311, 5.745], [1.277, 1.799, 5.746], [0.005, 2.703, 5.75], [-0.002, -0.005, 6.996], [-2.547, 3.607, 7.008], [-1.271, 0.894, 7.008], [0.012, 3.613, 7.004], [-1.271, 4.502, 7.021], [-3.829, 4.496, 7.03], [-1.268, 1.8, 8.275], [-1.256, 5.44, 8.259], [-2.526, 2.693, 8.294], [-2.547, 6.286, 8.289], [-3.821, 5.402, 8.304], [0.003, 2.672, 8.328], [-0.001, 0.026, 9.473], [1.282, 4.454, 9.48], [-0.017, 3.691, 9.475], [-2.505, 3.668, 9.504], [-1.262, 4.543, 9.553], [-3.819, 4.428, 9.603], [-1.284, 6.243, 11.304], [-1.267, 3.512, 11.54], [1.354, 4.358, 11.531], [-3.758, 5.302, 11.694], [0.026, 5.336, 13.661], [-2.482, 7.074, 13.755], [-2.499, 4.4, 13.774], [0.035, 2.599, 13.78], [-3.744, 5.342, 15.929], [-1.193, 3.566, 15.934], [1.377, 4.479, 16.061], [-1.172, 6.271, 16.116], [-4.785, 3.902, 18.395], [-2.214, 2.08, 18.384], [0.334, 2.971, 18.211], [-2.242, 4.779, 18.266]]}, "structure_relaxed_in_r2scan": {"lattice_angstrom": [[2.555, 3.613, 0.0], [-5.11, 3.613, 0.0], [0.341, -1.293, 34.447]], "species": ["Ta", "Ta", "Ru", "Ru", "Ru", "Ta", "Ru", "Ta", "N", "N", "B", "N", "B", "B", "N", "B", "N", "N", "B", "B", "N", "N", "B", "N", "B", "B", "N", "B", "B", "B", "N", "N", "N", "B", "N", "B", "N", "B", "N", "N", "N", "B", "B", "B", "N", "N", "N", "B", "B", "B", "N", "N", "N", "B", "B", "B", "N", "N", "N", "B", "B", "B", "N", "N", "N", "B", "B", "B", "N", "N", "N", "B", "B", "B", "N", "B", "N", "B", "N", "B", "B", "B", "N", "N", "B", "N", "B", "B", "N", "B", "N", "N", "B", "B", "N", "N", "B", "N", "B", "N", "B", "B", "N", "N", "Ta", "Ru", "Ta", "Ru", "Ru", "Ru", "Ta", "Ta", "Ru", "Ru", "Ta", "Ta", "Ru", "Ru", "Ta", "Ta"], "cartesian_positions_angstrom": [[-3.784, 4.211, -13.844], [-1.241, 2.408, -13.806], [-1.21, 5.11, -13.768], [1.316, 3.312, -13.796], [-2.407, 3.391, -11.707], [-2.507, 6.057, -11.571], [0.123, 1.496, -11.742], [0.07, 4.255, -11.305], [-2.554, 2.576, -9.654], [0.0, 2.822, -9.5], [-1.203, 1.894, -9.537], [-2.547, 6.265, -9.526], [1.222, 1.915, -9.583], [-1.296, 5.424, -9.491], [-3.84, 4.496, -8.368], [-2.566, 3.604, -8.334], [-1.297, 4.493, -8.286], [-1.252, 0.92, -8.302], [0.002, 0.007, -8.322], [0.005, 3.648, -8.263], [-2.563, 2.697, -7.05], [0.014, 2.716, -7.005], [-3.831, 5.415, -7.04], [-2.561, 6.32, -7.03], [-1.261, 1.814, -7.022], [-1.295, 5.416, -7.014], [-3.83, 4.509, -5.762], [-2.556, 3.605, -5.758], [0.005, 3.609, -5.737], [-0.002, -0.004, -5.754], [-1.279, 4.51, -5.745], [-1.276, 0.905, -5.746], [0.003, 2.709, -4.462], [-1.277, 1.806, -4.471], [-2.555, 6.326, -4.471], [1.28, 1.803, -4.475], [-2.558, 2.71, -4.472], [-1.28, 5.417, -4.471], [-1.278, 4.517, -3.194], [-3.832, 4.517, -3.194], [-1.278, 0.903, -3.194], [-2.555, 3.613, -3.194], [-5.11, 3.613, -3.194], [0.0, 3.613, -3.194], [-2.555, 2.71, -1.916], [-2.555, 6.323, -1.916], [0.0, 2.71, -1.916], [-1.278, 5.42, -1.916], [1.278, 1.807, -1.916], [-1.278, 1.807, -1.916], [-1.278, 4.517, -0.639], [-3.832, 4.517, -0.639], [-1.278, 0.903, -0.639], [-2.555, 3.613, -0.639], [0.0, 0.0, -0.639], [0.0, 3.613, -0.639], [-2.555, 2.71, 0.639], [-2.555, 6.323, 0.639], [0.0, 2.71, 0.639], [-1.278, 5.42, 0.639], [-3.832, 5.42, 0.639], [-1.278, 1.807, 0.639], [-1.278, 4.517, 1.916], [-3.832, 4.517, 1.916], [-1.278, 0.903, 1.916], [-2.555, 3.613, 1.916], [-5.11, 3.613, 1.916], [0.0, 3.613, 1.916], [-2.555, 2.71, 3.194], [-2.555, 6.323, 3.194], [0.0, 2.71, 3.194], [-1.278, 5.42, 3.194], [1.278, 1.807, 3.194], [-1.278, 1.807, 3.194], [-1.277, 4.517, 4.461], [-0.001, 3.613, 4.471], [-1.278, 0.9, 4.466], [-2.553, 3.612, 4.469], [-3.831, 4.516, 4.471], [0.001, -0.001, 4.47], [-1.27, 5.417, 5.735], [-1.279, 1.802, 5.745], [-2.552, 2.712, 5.742], [-2.556, 6.317, 5.742], [1.276, 1.802, 5.753], [0.0, 2.704, 5.754], [-0.014, -0.009, 7.016], [-2.543, 3.621, 7.02], [-1.279, 0.902, 7.023], [0.002, 3.611, 7.031], [-1.266, 4.526, 7.005], [-3.842, 4.51, 7.046], [-1.274, 1.814, 8.318], [-1.273, 5.455, 8.267], [-2.528, 2.726, 8.3], [-2.577, 6.296, 8.292], [-3.847, 5.408, 8.341], [-0.008, 2.698, 8.366], [-0.022, 0.004, 9.5], [1.283, 4.465, 9.524], [-0.047, 3.729, 9.562], [-2.483, 3.695, 9.541], [-1.279, 4.618, 9.5], [-3.833, 4.39, 9.65], [-1.225, 6.126, 11.305], [-1.18, 3.399, 11.732], [1.323, 4.303, 11.579], [-3.712, 5.226, 11.714], [0.019, 5.181, 13.789], [-2.502, 6.968, 13.769], [-2.525, 4.27, 13.813], [0.036, 2.471, 13.839], [-3.768, 5.198, 15.942], [-1.228, 3.392, 15.949], [1.347, 4.33, 16.164], [-1.207, 6.138, 16.179], [-4.759, 3.792, 18.498], [-2.194, 1.974, 18.506], [0.347, 2.857, 18.264], [-2.211, 4.656, 18.279]]}}, {"contact_face": "(001)", "contact_strains_percent": [4.3, -4.7], "area_angstrom2": 46.2, "formula": "B80N80Ru20Ta25", "electron_barrier_eV": 3.32, "hole_barrier_eV": 2.47, "interface_energy_J_per_m2": 2.81, "k_mesh": [6, 4, 1], "largest_force_eV_per_angstrom": 0.144, "relaxation_settled": true, "thickest_mixed_layer_angstrom": 0.0, "contact_atoms": 45, "contact_atoms_over_3.6_angstrom_from_the_semiconductors": 33, "structure_from_the_learned_potential": {"lattice_angstrom": [[2.555, 3.613, 0.0], [-7.665, 7.227, 0.0], [-0.686, -1.062, 36.608]], "species": ["Ru", "Ru", "Ru", "Ru", "Ru", "Ta", "Ta", "Ta", "Ta", "Ta", "N", "N", "B", "N", "B", "N", "B", "N", "B", "B", "N", "B", "B", "B", "B", "N", "N", "N", "B", "N", "N", "N", "B", "N", "N", "B", "B", "B", "N", "B", "B", "B", "B", "B", "N", "N", "N", "N", "B", "N", "B", "N", "N", "B", "N", "B", "B", "B", "N", "N", "N", "N", "N", "N", "N", "B", "B", "B", "B", "B", "N", "N", "N", "N", "N", "B", "B", "B", "B", "B", "N", "N", "N", "N", "N", "B", "B", "B", "B", "B", "N", "N", "N", "N", "N", "B", "B", "B", "B", "B", "N", "N", "N", "N", "N", "B", "B", "B", "B", "B", "N", "N", "N", "N", "N", "B", "B", "B", "B", "B", "N", "N", "B", "N", "B", "B", "B", "N", "B", "N", "N", "N", "N", "B", "B", "N", "N", "B", "B", "B", "B", "B", "B", "N", "N", "B", "B", "N", "N", "N", "N", "B", "N", "N", "N", "B", "B", "B", "B", "N", "B", "B", "N", "B", "N", "B", "N", "B", "N", "N", "Ta", "Ta", "Ta", "Ta", "Ta", "Ru", "Ru", "Ru", "Ru", "Ru", "Ta", "Ta", "Ta", "Ta", "Ta", "Ru", "Ru", "Ru", "Ru", "Ru", "Ta", "Ta", "Ta", "Ta", "Ta", "Ru", "Ru", "Ru", "Ru", "Ru", "Ta", "Ta", "Ta", "Ta", "Ta"], "cartesian_positions_angstrom": [[-6.604, 6.547, -13.276], [-3.501, 7.219, -13.325], [-2.967, 4.324, -13.304], [0.115, 5.07, -12.912], [0.605, 2.234, -12.911], [-4.88, 5.442, -11.604], [-1.848, 6.174, -11.459], [-5.16, 8.271, -11.397], [-0.455, 0.38, -11.366], [-1.256, 3.296, -11.317], [-5.154, 9.871, -9.647], [-5.088, 6.356, -9.624], [-3.806, 9.067, -9.603], [-2.567, 2.665, -9.56], [1.201, 1.795, -9.552], [-0.04, 2.7, -9.519], [-1.284, 1.827, -9.484], [-2.505, 6.274, -9.461], [-3.782, 5.502, -9.512], [-1.266, 5.38, -9.451], [-3.812, 8.136, -8.32], [-5.095, 7.242, -8.324], [2.546, 3.574, -8.291], [-2.53, 7.243, -8.284], [-2.57, 3.591, -8.294], [1.272, 4.465, -8.287], [-6.407, 8.09, -8.296], [-3.821, 4.518, -8.305], [-0.013, 3.585, -8.261], [-1.28, 4.465, -8.25], [-5.121, 9.908, -7.03], [-5.104, 6.327, -7.041], [-3.826, 9.031, -7.022], [-2.565, 2.692, -7.01], [-2.554, 6.325, -7.003], [1.264, 1.782, -7.002], [-1.282, 1.794, -6.991], [-3.827, 5.426, -7.009], [-0.005, 2.687, -6.996], [-1.285, 5.41, -6.984], [-5.11, 7.225, -5.747], [-0.006, -0.014, -5.739], [-2.563, 3.608, -5.733], [-2.558, 7.227, -5.737], [-3.834, 8.129, -5.747], [-6.395, 8.111, -5.74], [1.272, 4.501, -5.734], [-3.837, 4.516, -5.745], [-0.008, 3.605, -5.729], [-1.287, 4.506, -5.727], [-3.839, 9.03, -4.47], [-5.117, 9.925, -4.471], [-5.118, 6.316, -4.474], [-3.835, 5.423, -4.471], [-2.558, 2.701, -4.465], [-1.278, 1.805, -4.462], [1.276, 1.797, -4.466], [-1.282, 5.42, -4.463], [-2.559, 6.322, -4.465], [0.001, 2.701, -4.467], [-3.832, 8.13, -3.194], [-1.278, 4.517, -3.194], [-3.832, 4.517, -3.194], [-6.387, 8.13, -3.194], [1.278, 4.517, -3.194], [-5.11, 7.227, -3.194], [-2.555, 3.613, -3.194], [-2.555, 7.227, -3.194], [-7.665, 7.227, -3.194], [0.0, 3.613, -3.194], [-5.11, 6.323, -1.916], [-2.555, 2.71, -1.916], [-2.555, 6.323, -1.916], [-5.11, 9.936, -1.916], [0.0, 2.71, -1.916], [-3.832, 9.033, -1.916], [-1.278, 5.42, -1.916], [-3.832, 5.42, -1.916], [-6.387, 9.033, -1.916], [-1.278, 1.807, -1.916], [-3.832, 8.13, -0.639], [-1.278, 4.517, -0.639], [-3.832, 4.517, -0.639], [-6.387, 8.13, -0.639], [1.278, 4.517, -0.639], [-5.11, 7.227, -0.639], [-2.555, 3.613, -0.639], [-2.555, 7.227, -0.639], [-7.665, 7.227, -0.639], [0.0, 3.613, -0.639], [-5.11, 6.323, 0.639], [-2.555, 2.71, 0.639], [-2.555, 6.323, 0.639], [-5.11, 9.936, 0.639], [0.0, 2.71, 0.639], [-3.832, 9.033, 0.639], [-1.278, 5.42, 0.639], [-3.832, 5.42, 0.639], [-6.387, 9.033, 0.639], [-1.278, 1.807, 0.639], [-3.832, 8.13, 1.916], [-1.278, 4.517, 1.916], [-3.832, 4.517, 1.916], [-6.387, 8.13, 1.916], [1.278, 4.517, 1.916], [-5.11, 7.227, 1.916], [-2.555, 3.613, 1.916], [-2.555, 7.227, 1.916], [-7.665, 7.227, 1.916], [0.0, 3.613, 1.916], [-5.11, 6.323, 3.194], [-2.555, 2.71, 3.194], [-2.555, 6.323, 3.194], [-5.11, 9.936, 3.194], [0.0, 2.71, 3.194], [-3.832, 9.033, 3.194], [-1.278, 5.42, 3.194], [-3.832, 5.42, 3.194], [-6.387, 9.033, 3.194], [-1.278, 1.807, 3.194], [-1.287, 4.508, 4.466], [-3.837, 8.126, 4.464], [-5.117, 7.231, 4.472], [-3.842, 4.51, 4.464], [-2.561, 7.224, 4.466], [-2.565, 3.609, 4.468], [-0.007, 3.608, 4.468], [-6.398, 8.132, 4.48], [-0.008, -0.001, 4.476], [1.267, 4.511, 4.473], [-2.561, 6.314, 5.732], [-5.108, 6.32, 5.745], [-2.563, 2.694, 5.739], [-1.285, 5.408, 5.734], [-3.831, 9.032, 5.737], [-0.009, 2.701, 5.745], [-5.104, 9.94, 5.758], [-3.835, 5.412, 5.735], [-1.282, 1.795, 5.748], [1.279, 1.814, 5.757], [-2.558, 7.221, 6.986], [-2.558, 3.598, 6.999], [-5.106, 7.235, 7.006], [-1.279, 4.489, 6.998], [-3.829, 8.13, 7.008], [-0.006, 3.593, 7.01], [0.01, 0.001, 7.036], [-3.837, 4.501, 7.016], [1.273, 4.495, 7.039], [-6.381, 8.138, 7.046], [-2.547, 6.284, 8.253], [-1.285, 5.395, 8.257], [-2.56, 2.664, 8.296], [-0.022, 2.678, 8.297], [-5.105, 6.314, 8.299], [-3.817, 9.041, 8.294], [-3.837, 5.408, 8.298], [-1.287, 1.773, 8.302], [1.289, 1.836, 8.323], [-5.09, 9.945, 8.332], [-2.534, 7.182, 9.467], [-5.069, 7.302, 9.494], [-3.781, 8.066, 9.481], [-2.559, 3.638, 9.495], [-1.316, 4.51, 9.511], [-0.07, 3.612, 9.555], [-3.84, 4.489, 9.571], [0.036, 0.056, 9.599], [-6.351, 8.169, 9.604], [1.242, 4.466, 9.648], [-2.451, 5.137, 11.319], [-1.645, 2.22, 11.384], [1.258, 2.916, 11.409], [-3.006, 8.076, 11.453], [-6.153, 7.336, 11.604], [-0.598, 4.087, 12.939], [-1.088, 6.92, 12.907], [-4.179, 6.207, 13.219], [-4.715, 9.093, 13.319], [-0.163, 1.186, 13.387], [-5.981, 7.286, 14.862], [-2.661, 7.853, 14.825], [-2.225, 5.021, 14.854], [-2.067, 2.343, 14.93], [0.95, 3.106, 14.916], [-4.665, 9.073, 16.302], [-4.154, 6.181, 16.329], [-1.158, 6.938, 16.88], [-0.639, 4.043, 16.828], [-0.1, 1.139, 16.568], [-5.78, 7.164, 18.249], [-3.091, 8.103, 18.354], [-2.643, 5.262, 18.379], [-1.883, 2.213, 18.313], [1.431, 2.78, 18.237], [-4.717, 9.083, 20.255], [-4.206, 6.188, 20.305], [-1.106, 6.897, 20.057], [-0.576, 3.995, 19.788], [-0.053, 1.102, 19.743], [-6.2, 7.417, 21.755], [-2.896, 7.97, 21.749], [-2.149, 4.931, 21.729], [-1.707, 2.108, 21.714], [1.01, 3.044, 21.742]]}, "structure_relaxed_in_r2scan": {"lattice_angstrom": [[2.555, 3.613, 0.0], [-7.665, 7.227, 0.0], [-0.726, -1.079, 36.479]], "species": ["Ru", "Ru", "Ru", "Ru", "Ru", "Ta", "Ta", "Ta", "Ta", "Ta", "N", "N", "B", "N", "B", "N", "B", "N", "B", "B", "N", "B", "B", "B", "B", "N", "N", "N", "B", "N", "N", "N", "B", "N", "N", "B", "B", "B", "N", "B", "B", "B", "B", "B", "N", "N", "N", "N", "B", "N", "B", "N", "N", "B", "N", "B", "B", "B", "N", "N", "N", "N", "N", "N", "N", "B", "B", "B", "B", "B", "N", "N", "N", "N", "N", "B", "B", "B", "B", "B", "N", "N", "N", "N", "N", "B", "B", "B", "B", "B", "N", "N", "N", "N", "N", "B", "B", "B", "B", "B", "N", "N", "N", "N", "N", "B", "B", "B", "B", "B", "N", "N", "N", "N", "N", "B", "B", "B", "B", "B", "N", "N", "B", "N", "B", "B", "B", "N", "B", "N", "N", "N", "N", "B", "B", "N", "N", "B", "B", "B", "B", "B", "B", "N", "N", "B", "B", "N", "N", "N", "N", "B", "N", "N", "N", "B", "B", "B", "B", "N", "B", "B", "N", "B", "N", "B", "N", "B", "N", "N", "Ta", "Ta", "Ta", "Ta", "Ta", "Ru", "Ru", "Ru", "Ru", "Ru", "Ta", "Ta", "Ta", "Ta", "Ta", "Ru", "Ru", "Ru", "Ru", "Ru", "Ta", "Ta", "Ta", "Ta", "Ta", "Ru", "Ru", "Ru", "Ru", "Ru", "Ta", "Ta", "Ta", "Ta", "Ta"], "cartesian_positions_angstrom": [[-6.664, 6.429, -13.171], [-3.639, 7.089, -13.274], [-3.097, 4.164, -13.267], [-0.004, 4.944, -12.992], [0.515, 2.102, -12.868], [-4.929, 5.286, -11.55], [-2.045, 5.989, -11.534], [-5.226, 8.163, -11.357], [-0.612, 0.286, -11.384], [-1.341, 3.185, -11.319], [-5.188, 9.837, -9.664], [-5.113, 6.379, -9.66], [-3.837, 9.095, -9.583], [-2.536, 2.658, -9.541], [1.159, 1.801, -9.533], [-0.039, 2.734, -9.509], [-1.268, 1.806, -9.498], [-2.487, 6.356, -9.508], [-3.74, 5.546, -9.569], [-1.25, 5.418, -9.471], [-3.826, 8.153, -8.329], [-5.109, 7.251, -8.333], [2.528, 3.584, -8.287], [-2.518, 7.281, -8.321], [-2.554, 3.62, -8.319], [1.278, 4.476, -8.279], [-6.427, 8.092, -8.298], [-3.808, 4.555, -8.334], [-0.013, 3.611, -8.278], [-1.276, 4.499, -8.267], [-5.12, 9.911, -7.032], [-5.107, 6.331, -7.052], [-3.828, 9.033, -7.033], [-2.557, 2.707, -7.022], [-2.543, 6.348, -7.023], [1.26, 1.786, -7.009], [-1.28, 1.802, -7.004], [-3.815, 5.443, -7.038], [-0.003, 2.697, -7.0], [-1.279, 5.426, -7.004], [-5.106, 7.225, -5.758], [-0.005, -0.012, -5.741], [-2.556, 3.612, -5.747], [-2.548, 7.234, -5.751], [-3.829, 8.131, -5.753], [-6.392, 8.116, -5.744], [1.275, 4.504, -5.74], [-3.826, 4.525, -5.755], [-0.005, 3.605, -5.734], [-1.28, 4.513, -5.736], [-3.828, 9.032, -4.474], [-5.111, 9.929, -4.469], [-5.106, 6.325, -4.476], [-3.828, 5.422, -4.475], [-2.556, 2.709, -4.466], [-1.28, 1.803, -4.467], [1.275, 1.801, -4.467], [-1.279, 5.42, -4.468], [-2.553, 6.328, -4.469], [-0.002, 2.704, -4.462], [-3.832, 8.13, -3.194], [-1.278, 4.517, -3.194], [-3.832, 4.517, -3.194], [-6.387, 8.13, -3.194], [1.278, 4.517, -3.194], [-5.11, 7.227, -3.194], [-2.555, 3.613, -3.194], [-2.555, 7.227, -3.194], [-7.665, 7.227, -3.194], [0.0, 3.613, -3.194], [-5.11, 6.323, -1.916], [-2.555, 2.71, -1.916], [-2.555, 6.323, -1.916], [-5.11, 9.936, -1.916], [0.0, 2.71, -1.916], [-3.832, 9.033, -1.916], [-1.278, 5.42, -1.916], [-3.832, 5.42, -1.916], [-6.387, 9.033, -1.916], [-1.278, 1.807, -1.916], [-3.832, 8.13, -0.639], [-1.278, 4.517, -0.639], [-3.832, 4.517, -0.639], [-6.387, 8.13, -0.639], [1.278, 4.517, -0.639], [-5.11, 7.227, -0.639], [-2.555, 3.613, -0.639], [-2.555, 7.227, -0.639], [-7.665, 7.227, -0.639], [0.0, 3.613, -0.639], [-5.11, 6.323, 0.639], [-2.555, 2.71, 0.639], [-2.555, 6.323, 0.639], [-5.11, 9.936, 0.639], [0.0, 2.71, 0.639], [-3.832, 9.033, 0.639], [-1.278, 5.42, 0.639], [-3.832, 5.42, 0.639], [-6.387, 9.033, 0.639], [-1.278, 1.807, 0.639], [-3.832, 8.13, 1.916], [-1.278, 4.517, 1.916], [-3.832, 4.517, 1.916], [-6.387, 8.13, 1.916], [1.278, 4.517, 1.916], [-5.11, 7.227, 1.916], [-2.555, 3.613, 1.916], [-2.555, 7.227, 1.916], [-7.665, 7.227, 1.916], [0.0, 3.613, 1.916], [-5.11, 6.323, 3.194], [-2.555, 2.71, 3.194], [-2.555, 6.323, 3.194], [-5.11, 9.936, 3.194], [0.0, 2.71, 3.194], [-3.832, 9.033, 3.194], [-1.278, 5.42, 3.194], [-3.832, 5.42, 3.194], [-6.387, 9.033, 3.194], [-1.278, 1.807, 3.194], [-1.28, 4.514, 4.463], [-3.831, 8.136, 4.469], [-5.107, 7.231, 4.474], [-3.833, 4.518, 4.468], [-2.556, 7.229, 4.466], [-2.558, 3.612, 4.465], [-0.004, 3.608, 4.467], [-6.387, 8.131, 4.475], [0.0, 0.0, 4.474], [1.274, 4.512, 4.471], [-2.557, 6.325, 5.736], [-5.104, 6.336, 5.755], [-2.558, 2.703, 5.739], [-1.283, 5.416, 5.734], [-3.826, 9.044, 5.75], [-0.004, 2.699, 5.745], [-5.108, 9.942, 5.754], [-3.833, 5.424, 5.747], [-1.283, 1.799, 5.743], [1.281, 1.808, 5.756], [-2.558, 7.235, 7.006], [-2.559, 3.61, 7.006], [-5.093, 7.252, 7.041], [-1.283, 4.506, 6.998], [-3.822, 8.158, 7.02], [-0.02, 3.597, 7.011], [0.005, 0.004, 7.035], [-3.836, 4.515, 7.018], [1.267, 4.493, 7.032], [-6.383, 8.142, 7.049], [-2.556, 6.304, 8.266], [-1.292, 5.416, 8.277], [-2.554, 2.666, 8.279], [-0.037, 2.677, 8.3], [-5.089, 6.359, 8.334], [-3.799, 9.086, 8.32], [-3.833, 5.424, 8.32], [-1.303, 1.78, 8.287], [1.279, 1.834, 8.333], [-5.103, 9.963, 8.329], [-2.527, 7.222, 9.471], [-5.028, 7.354, 9.569], [-3.77, 8.158, 9.5], [-2.545, 3.608, 9.498], [-1.32, 4.538, 9.505], [-0.118, 3.615, 9.537], [-3.814, 4.463, 9.542], [-0.003, 0.066, 9.583], [-6.392, 8.192, 9.655], [1.203, 4.424, 9.668], [-2.603, 5.002, 11.313], [-1.85, 2.102, 11.406], [1.178, 2.762, 11.364], [-3.342, 7.818, 11.519], [-6.22, 7.152, 11.57], [-0.739, 3.925, 12.89], [-1.25, 6.767, 12.947], [-4.362, 5.998, 13.206], [-4.902, 8.929, 13.302], [-0.269, 1.036, 13.257], [-6.153, 7.131, 14.833], [-2.877, 7.686, 14.808], [-2.371, 4.827, 14.805], [-2.147, 2.186, 14.891], [0.82, 2.989, 14.855], [-4.831, 8.92, 16.283], [-4.315, 6.023, 16.299], [-1.261, 6.779, 16.787], [-0.762, 3.887, 16.806], [-0.24, 0.99, 16.52], [-5.952, 6.993, 18.194], [-3.188, 7.964, 18.279], [-2.758, 5.135, 18.289], [-2.029, 2.068, 18.267], [1.248, 2.616, 18.18], [-4.82, 8.935, 20.166], [-4.358, 6.039, 20.214], [-1.263, 6.746, 19.999], [-0.731, 3.845, 19.793], [-0.215, 0.948, 19.687], [-6.304, 7.303, 21.68], [-3.057, 7.825, 21.662], [-2.392, 4.786, 21.62], [-1.855, 1.922, 21.623], [0.961, 2.882, 21.665]]}}], "notes_on_the_results": {"notes": ["the relaxation of cells 1 and 2 stopped before it had settled, so those values aren't a fully relaxed interface's", "the search could add or remove atoms at the chemical potentials given, as if from a reservoir, and the interface energy includes what that gained; had the two crystals been their only source, with pure elements left over, the same cells would give 3.03 J/m², or less if those elements reacted in turn", "the learned potential has this contact's own cell up to 4% from r²SCAN's, so its choice of cells, and the strain energy that the interface energy rests on, are less sure"]}, "run_times": ["structure search with the learned potential PET-MAD, 4 runs (120 to 246 atoms): 690 to 1,205 s each on 16 vCPUs (AMD EPYC).", "r²SCAN relaxation in our DFT code, 3 runs (120 to 246 atoms): 295 to 1,572 s each on 16 vCPUs (Intel Xeon).", "r²SCAN single point in our DFT code (246 atoms): 1,405 s on 16 vCPUs (Intel Xeon).", "r²SCAN single point in our DFT code, 2 runs (120 to 205 atoms): 104 to 351 s each on 16 vCPUs (Intel Xeon)."]}